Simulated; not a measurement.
{"formula": "Rb2Sn3Cl8", "space_group": "C2/m", "property": "orbital make-up of the electronic states", "method": {"name": "r²SCAN+rVV10, with Löwdin's projections of the states", "program": "our DFT code", "known_error": "In our tests on 61 crystals, our DFT code and VASP agreed within 0.05 eV on a centre and 1 point on a share nine times in ten, but another choice of orbitals often changes a share by 10 to 60% of itself, and typically moves a centre by 0.1 eV, or by 0.3 for an early metal's d and 0.7 for a metal's p."}, "notes": ["Our DFT code projects the states on free atoms' orbitals, made orthogonal by Löwdin's method, and our own script averages over energy, so counts and shares are approximate.", "A shell's centre is the mean energy of the middle 80% of its filled states, over all its element's atoms, and its marks are the means around their 10% and 90% points. Its count includes its share of the bonds, so a formally empty shell has one too.", "Energies are from the valence-band top, and states are counted down to −17 eV. A shell may have gaps between its marks, so its centre is a mean and needn't be a level. Weight in a distant band can pull a mark far out, and the centre too.", "The shares of the highest filled and the lowest empty state are means over any states that are degenerate with them. Those within 0.3 eV can differ, since a flatter band nearby can outweigh that state.", "The rest of the states lies in shells that aren't named, such as most elements' outer s, or in no orbital, as between the atoms. Most metals' empty p shells aren't projected on, so their neighbours' counts and shares take in part of that weight.", "These states are calculated without spin–orbit coupling, which would split Rb 4p and Sn 5p.", "The remaining notes are on the crystal's structure and ground state.", "The gap of a halide in r²SCAN+rVV10 is typically 25 to 35% too narrow, by our tests."], "caution": "The crystal's structure or ground state is in some doubt; see the notes after the results.", "structure": {"cell": {"a": 15.581, "b": 7.58, "c": 7.582, "beta": 108.7}, "sites": [["Rb", "4i", 0.2663, 0, 0.8029], ["Sn", "2a", 0, 0, 0], ["Sn", "4h", 0, 0.2346, 0.5], ["Cl", "4i", 0.1331, 0, 0.3603], ["Cl", "4i", 0.399, 0, 0.551], ["Cl", "8j", 0.105, 0.2489, 0.8744]], "relaxed_in": "r²SCAN+rVV10", "starting_structure": "a calculated one from the Alexandria database"}, "values": {"filled_shells": {"Rb 4p": {"electrons_per_atom": 6.0, "centre_eV": -9.77, "lower_mark_eV": -9.8, "upper_mark_eV": -9.7}, "Sn 5s": {"electrons_per_atom": 1.9, "centre_eV": -4.53, "lower_mark_eV": -7.6, "upper_mark_eV": -0.2}, "Sn 5p": {"electrons_per_atom": 1.4, "centre_eV": null, "lower_mark_eV": null, "upper_mark_eV": -2.4}, "Cl 3p": {"electrons_per_atom": 5.5, "centre_eV": -2.49, "lower_mark_eV": -4.2, "upper_mark_eV": -1.2}}, "shares_within_0.3_eV_of_the_valence_band_top_percent": {"Cl 3p": 63, "Sn 5s": 34, "Sn 5p": 1, "the rest": 2}, "shares_within_0.3_eV_of_the_conduction_band_bottom_percent": {"Sn 5p": 66, "Cl 3p": 17, "Sn 5s": 5, "the rest": 12}, "shares_of_the_highest_filled_state_percent": {"Cl 3p": 65, "Sn 5s": 33, "the rest": 2}, "shares_of_the_lowest_empty_state_percent": {"Sn 5p": 68, "Cl 3p": 7, "the rest": 24}}, "ground_state": {"method": "r²SCAN+rVV10", "program": "our DFT code", "energy_above_hull_meV_per_atom": 82, "magnetic_order": "none"}, "notes_on_the_results": {"notes": ["Part of Sn 5p lies far down, among the s bands, which pull its lower mark down to −14.8 eV, and can pull its centre too, which comes out at −4.92 eV, so neither is given as a value.", "The highest energy at which Rb 4p holds most of the states is −9.71 eV, and the next band begins 2.75 eV above that.", "The remaining notes are on the crystal's structure and ground state.", "The crystal's relaxation moved far from the starting structure."]}, "run_times": {"this_property": ["Our DFT code, r²SCAN+rVV10 single point with density of states (13 atoms, 4×4×4 k-mesh, 648-point k-mesh for the density of states): 20 s on 16 vCPUs (AMD EPYC)."]}}